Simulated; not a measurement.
{"property": "migration barrier of a dopant or an impurity", "host": "SiC", "host_structure": "3C", "guest": "K", "defect": "interstitial K", "charge": 1, "unpaired_electrons": 2, "choice_of_charge": "Only this charge was tried. It needn't be the stable one at a given Fermi level.", "definition": "The highest point of the lowest path that was found on which the guest can travel without end in at least one direction, counted from the defect's lowest form (a form is a relaxed local minimum), at a fixed charge and spin. As for diffusion in equilibrium, the path needn't pass through that form, though a guest that starts there has to get out of it first. The guest may take a host atom's site while that atom stays beside it (within 3.3 Å for the lowest form, unless the path has a lower one, and about 4.7 Å on the way, or 0.3 Å more in the larger cell). It leaves out the energy to form the defect, and any trapping at others.", "method": "Plane-wave PAW DFT in our DFT code, on the host's r²SCAN lattice, with the supercell fixed and all atoms free. Forms were relaxed from many starts and joined by climbing-image elastic bands, in r²SCAN at 420 eV, in 128 sites with one mean-value k-point. The search then went on from its low forms and hops in 250 sites with one mean-value k-point. In all it took 176 relaxations and 141 bands in r²SCAN. r²SCAN's barrier is from single points on the deciding structures, at 520 eV with 2×2×2 k-points. HSE06's adds to each of those the change from r²SCAN to HSE06 in the 128-site cell, where both relaxed the forms and the bands. HSE06 had no search of its own. The number of unpaired electrons was held, and a path on which it changes could be lower. A charged cell has a uniform background, and no correction, which would nearly cancel in a barrier. There is no zero-point, thermal, spin–orbit or added dispersion term.", "known_errors": "Against measured barriers of interstitials, r²SCAN missed 13 in covalent semiconductors, mostly silicon, by 0.11 eV on average (at worst 0.75 too low); 5 of H, Li and He in TiO₂, SnO₂ and In₂O₃ by 0.42 eV on average (at worst 1.15 too low); and 10 loosely measured ones, most in nitrides, by 0.43 eV on average (at worst 1.15 too low). HSE06 did about as well. None was of a halogen or in HfO₂, ZrO₂ or Al₂O₃, and a measured barrier can include trapping or be along a harder direction. The search can miss a lower form or path. A second one, with other random starts and twice the effort, moved 3 of 97 barriers by over 0.1 eV. VASP, on the same structures, came within 0.02 eV of 18 r²SCAN barriers of closed-shell defects in hosts with a gap, on average, and 0.11 at worst.", "doubts": ["Some of these results are doubtful; see the notes after them."], "migration_barrier_eV": {"r2SCAN": 1.58, "HSE06": 1.66}, "r2SCAN_barrier_is_for_travel": "in all three dimensions", "directions": {"about": "These are r²SCAN's as relaxed, and those by extent count from form A. Directions and planes are in the conventional cell, and stand for their equivalents, which together may span more dimensions than one path does. All but the lowest had a lighter search, and so are upper bounds.", "r2SCAN_barriers_by_extent_of_travel_eV": {"in all three dimensions": 1.61}}, "path": {"about": "Structures and energies here are r²SCAN's as relaxed, before the final single points, and energies count from form A. A letter stands for all of a form's copies by symmetry, and a hop may be taken either way. Up to five of the lowest forms are listed, with those on the path. Other atoms than those named may lie well off their sites.", "forms": {"A": {"r2SCAN_energy_eV": 0.0, "is": "K 0.9 Å from a site of Si, with a displaced Si atom 2.1 Å from it. Nearest to the guest are 1 C at 2.00 Å, 1 Si at 2.13 Å and 2 C at 2.49 to 2.50 Å."}, "B": {"r2SCAN_energy_eV": 0.42, "is": "K 0.6 Å from a site of Si, with a displaced Si atom 2.6 Å from it. Nearest to the guest are 2 C at 2.17 to 2.19 Å, 2 C at 2.53 Å and 1 Si at 2.60 Å."}, "C": {"r2SCAN_energy_eV": 1.03, "is": "K 0.9 Å from a site of C, with a displaced C atom 2.2 Å from it. Nearest to the guest are 1 C at 2.17 Å, 1 Si at 2.23 Å, 1 C at 2.40 Å, 2 Si at 2.49 to 2.50 Å and 2 C at 2.69 to 2.70 Å."}, "D": {"r2SCAN_energy_eV": 1.39, "is": "K 0.9 Å from a site of C, with a displaced C atom 2.3 Å from it. Nearest to the guest are 1 C at 2.28 Å, 4 Si at 2.36 to 2.85 Å and 4 C at 2.54 to 2.74 Å."}, "E": {"r2SCAN_energy_eV": 1.53, "is": "K 0.9 Å from a site of C, with a displaced C atom 2.2 Å from it. Nearest to the guest are 1 C at 2.24 Å, 2 Si at 2.35 to 2.36 Å and 4 C at 2.59 to 2.60 Å."}}, "hops": [{"hop": 1, "between": ["A", "E"], "largest_moves": "C by 1.1 Å and K by 0.9 Å", "r2SCAN_energies_along_it_eV": [0.0, 0.08, 0.87, 1.61, 1.54], "is_the_highest": true}, {"hop": 2, "between": ["B", "A"], "largest_moves": "Si by 1.6 Å and K by 0.7 Å", "r2SCAN_energies_along_it_eV": [0.42, 0.92, 0.77, 0.27, 0.0]}], "a_sequence_of_hops_that_repeats": [1, 1, 2, 2], "at_the_highest_saddle": "Nearest to the guest are 1 C at 2.19 Å, 2 Si at 2.30 to 2.36 Å and 4 C at 2.51 to 2.63 Å."}, "other_spins_with_energies_over_this_lowest_form": [{"unpaired_electrons": 0, "is_a_closed_shell": true, "lowest_form_eV": {"r2SCAN": 0.34, "HSE06": 0.46}, "top_of_its_path_eV": {"r2SCAN": 1.42, "HSE06": 1.24}}], "r2SCAN_as_relaxed_by_sites_in_the_supercell_eV": {"128": 1.42, "250": 1.61, "128, for the larger cell's form and saddle": 1.65}, "structures": {"about": "The cells are the host's r²SCAN ones. The atoms are those within 4.5 Å of the guest, in Å from it, as r²SCAN relaxed them. The saddle needn't lie beside the lowest form.", "space_group": "F-43m (216)", "conventional_cell_ang": [[4.356, 0.0, 0.0], [0.0, 4.356, 0.0], [0.0, 0.0, 4.356]], "supercell_ang": [[0.0, 10.891, 10.891], [10.891, 0.0, 10.891], [10.891, 10.891, 0.0]], "lowest_form": ["K 0.00 0.00 0.00", "C 1.14 -1.16 -1.16", "Si -1.25 1.23 1.22", "C 0.51 1.72 1.72", "C -1.74 -0.53 1.72", "C -1.73 1.72 -0.54", "Si 1.84 -1.86 0.43", "Si 1.84 0.43 -1.86", "Si -0.45 -1.85 -1.86", "C 2.71 -0.59 1.55", "C 2.71 1.55 -0.60", "Si 1.63 0.52 2.69", "Si 1.63 2.69 0.51", "C 0.58 -2.73 1.55", "Si -0.53 -1.64 2.69", "C 0.58 1.55 -2.73", "Si -0.53 2.69 -1.65", "C -1.57 -2.73 -0.60", "Si -2.70 -1.64 0.51", "C -1.57 -0.59 -2.73", "Si -2.70 0.52 -1.65", "C 0.56 -0.57 3.78", "C 0.56 3.78 -0.58", "C -3.79 -0.57 -0.58", "Si 3.84 0.49 0.48", "Si -0.50 -3.85 0.48", "Si -0.50 0.49 -3.86", "Si -0.54 2.82 2.81", "Si -2.83 0.52 2.82", "Si -2.83 2.82 0.52", "C 2.89 -2.90 -0.65", "C 2.89 -0.65 -2.91", "C 0.63 -2.90 -2.90", "C -1.64 1.62 3.83", "C -1.64 3.83 1.62", "C -3.84 1.62 1.62"], "highest_saddle": ["K 0.00 0.00 0.00", "C 0.31 0.31 2.15", "Si -1.57 -1.56 -0.63", "Si 1.64 1.65 -0.41", "C 0.08 -2.15 -1.29", "C -2.16 0.09 -1.29", "C 2.32 0.14 -1.23", "C 0.13 2.32 -1.23", "Si 1.19 -0.99 -2.35", "Si -1.00 1.20 -2.35", "Si 1.33 -1.06 2.32", "Si -1.07 1.34 2.32", "C -2.12 -2.11 1.01", "C 2.25 -2.04 0.98", "C -2.05 2.26 0.98", "Si 1.17 -3.17 -0.11", "Si -3.17 1.18 -0.11", "C 0.10 0.11 -3.39", "C 2.37 2.38 1.04", "Si 3.38 -0.96 -0.09", "Si -0.97 3.39 -0.09", "C 0.11 -2.16 3.22", "C -2.17 0.12 3.22", "Si -0.97 -3.18 2.08", "Si -3.18 -0.96 2.09", "C 2.45 0.12 3.26", "C 0.11 2.46 3.26", "Si -1.01 -3.24 -2.38", "Si -3.25 -1.00 -2.37", "Si 3.43 1.19 2.11", "Si 1.19 3.44 2.11", "Si 3.43 1.22 -2.34", "Si 1.21 3.43 -2.34", "C 0.10 -4.25 0.97", "C -4.26 0.10 0.97", "Si -0.97 -0.96 4.23"]}, "notes_on_the_results": {"doubts": ["If the spin changes on the way, to 0 unpaired electrons, the barrier in r²SCAN could be as low as 1.42 eV. The crossing between the spins wasn't calculated.", "If the spin changes on the way, to 0 unpaired electrons, the barrier in HSE06 could be as low as 1.24 eV. The crossing between the spins wasn't calculated."]}, "warnings_in_any_run_including_those_set_aside": {"cutoff_below_recommended": "The cutoff of 420 eV is below the recommended 500 eV.", "barrier_in_doubt": "The path is highest at an end point, so it has no barrier, to the accuracy of force_tolerance.", "neb_end_point": "The last end point has a residual force of 0.0857 eV/Å, so the barrier from this end point is underestimated.", "lost_moment": "At image 4: An atom or the cell lost its initial magnetic moment.", "changed_spin": "The magnetic moment of an atom or the cell changed by 0.1 Bohr magnetons between two SCF runs.", "neb_electronic_states": "The barrier may be based on energies from two different electronic states.", "gap_may_close": "The band gap may be spurious or overestimated because this calculation uses exact exchange with too few k-points.", "excitonic_instability": "At image 3: This calculation may have missed a lower-energy state that has a band gap or unpaired electrons."}, "run_times": ["a first look at one charge, with several r²SCAN relaxations side by side, in our DFT code (129 atoms): 90 s on 16 vCPUs (AMD EPYC).", "a stretch of the search, which is many r²SCAN relaxations and elastic bands, in our DFT code, 8 runs (129 to 251 atoms): 544 to 7,140 s each on 16 vCPUs (AMD EPYC).", "r²SCAN single point, in our DFT code, 6 runs (129 atoms): 10 to 22 s each on 16 vCPUs (AMD EPYC).", "r²SCAN single point, at the higher cutoff and on the finer mesh, in our DFT code, 8 runs (251 atoms): 90 to 279 s each on 16 vCPUs (AMD EPYC).", "relaxations in r²SCAN and then in HSE06, in our DFT code, 3 runs (129 atoms): 82 to 184 s each on 16 vCPUs (AMD EPYC).", "elastic bands in r²SCAN and then in HSE06, with their ends' relaxations, in our DFT code, 5 runs (129 atoms): 556 to 2,652 s each on 16 vCPUs (AMD EPYC).", "HSE06 single point, in our DFT code, 2 runs (129 atoms): 63 to 158 s each on 16 vCPUs (AMD EPYC).", "r²SCAN single points that test a closed shell against spin-polarised states, in our DFT code (251 atoms): 318 s on 16 vCPUs (AMD EPYC).", "r²SCAN and HSE06 single points that test a closed shell against spin-polarised states, in our DFT code, 2 runs (129 atoms): 361 to 448 s each on 16 vCPUs (AMD EPYC)."]}